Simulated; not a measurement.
{"formula": "MgTi2NiIr2Al2", "space_group": "P-4m2", "property": "electric field gradients and quadrupole couplings", "method": {"name": "r²SCAN", "program": "our DFT code", "known_error": "These runs use our DFT code's usual PAW data, as the ground state did."}, "notes": ["The gradients are for atoms at rest. Vzz is the tensor's principal value of largest size. A coupling is the size of eQVzz/h, for the isotope's tabulated quadrupole moment Q (Stone, IAEA, INDC(NDS)-0833, 2021). A site's number counts its element's sites in the structure's order.", "Spin–orbit coupling is left out, which can move the gradients at and beside Ir. In our tests it moved some heavy elements' by next to nothing, and Bi's in Bi₂Se₃ by over half.", "The remaining notes are on the crystal's structure and ground state.", "r²SCAN can choose the wrong magnetic order, or give one to a crystal that really has none."], "caution": "The crystal's structure or ground state is in some doubt; see the notes after the results.", "values": {"sites": {"Mg": {"Vzz_1e21_V_per_m2": 0.21, "asymmetry": 0.02, "isotope": "25Mg", "quadrupole_coupling_size_MHz": 1.03, "highest_NQR_line_MHz": 0.31}, "Ti": {"Vzz_1e21_V_per_m2": -1.35, "asymmetry": 0.67, "isotope": "49Ti", "quadrupole_coupling_size_MHz": 8.08, "highest_NQR_line_MHz": 1.65}, "Ni": {"Vzz_1e21_V_per_m2": -1.13, "asymmetry": 0.05, "isotope": "61Ni", "quadrupole_coupling_size_MHz": 4.43, "highest_NQR_line_MHz": 2.22}, "Ir1": {"Vzz_1e21_V_per_m2": 18.1, "asymmetry": 0.0, "Vzz_axis": "along c", "isotope": "191Ir", "quadrupole_coupling_size_MHz": 358, "highest_NQR_line_MHz": 179}, "Ir2": {"Vzz_1e21_V_per_m2": -16.2, "asymmetry": 0.06, "Vzz_axis": "along c", "isotope": "191Ir", "quadrupole_coupling_size_MHz": 320, "highest_NQR_line_MHz": 160}, "Al": {"Vzz_1e21_V_per_m2": -0.107, "asymmetry": 0.72, "isotope": "27Al", "quadrupole_coupling_size_MHz": 0.38, "highest_NQR_line_MHz": 0.105}}}, "structure": {"cell": {"a": 4.312, "c": 6.152}, "sites": [["Mg", "1a", 0, 0, 0], ["Ti", "2g", 0, 0.5, 0.2584], ["Ni", "1c", 0.5, 0.5, 0.5], ["Ir", "1b", 0.5, 0.5, 0], ["Ir", "1d", 0, 0, 0.5], ["Al", "2g", 0, 0.5, 0.7393]], "relaxed_in": "r²SCAN", "starting_structure": "a calculated one from the Open Quantum Materials Database"}, "ground_state": {"method": "r²SCAN", "program": "our DFT code", "energy_above_hull_meV_per_atom": 24, "magnetic_order": "antiferromagnetic"}, "notes_on_the_results": {"notes": ["By Löwdin's projections in our DFT code, Ir1's d orbitals hold 8.11 electrons, and dxy + dx²−y² − (dxz + dyz)/2 − dz² is +0.04, with z along the axis of Vzz; Ir2's d orbitals hold 8.10 electrons, and dxy + dx²−y² − (dxz + dyz)/2 − dz² is −0.02, with z along the axis of Vzz. These counts move charge from anions to cations, so they compare only between sites with like neighbours, and to about 0.03 electron. A positive imbalance makes Vzz more positive, but uneven p orbitals, which aren't counted, often outweigh it.", "The gradient at Ir1 and Ir2 is less sure than the known error says.", "The gradient at Ni is less sure than the known error says. In our repeats of gradients over 0.3 × 10²¹ V/m² that passed our other checks, our DFT code's and VASP's sizes differed by over a quarter at 17 of 48 sites of Ni, against 4% of the sites of most other elements.", "The gradients are those of the magnetic state, whose order, uneven filling of the orbitals or slight distortion can give a site a gradient or an asymmetry that the structure's symmetry forbids. Where it makes a site's atoms differ, the largest is given. Vzz runs from −0.11 to +0.08 at Al. An NQR line leaves out the hyperfine field of that order, which would split it.", "The remaining notes are on the crystal's structure and ground state.", "Calculated moments can open a gap as narrow as this crystal's in one that is really a metal, as r²SCAN's do in TaSe₂, though a real gap may also be wider."]}, "run_times": {"this_property": ["Our DFT code, r²SCAN single point with electric field gradients (16 atoms, 180 k-points, spin-polarised): 2.0 min on 4 vCPUs (Intel Xeon).", "Our DFT code, r²SCAN single point (16 atoms, 180 k-points, spin-polarised): 32 s on 16 vCPUs (AMD EPYC).", "Together these used 17 vCPU-minutes."]}}